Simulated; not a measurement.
{"material": "amorphous Si₇₅Ca₂₅ oxynitride with 32% N", "family": "silicate glasses and oxynitrides", "design": {"base": "Si", "second": "Ca", "second_percent": 25, "third": null, "third_percent": 0, "fourth": null, "fourth_percent": 0, "nitrogen": 32}, "nominal_atomic_percent": {"Ca": 9.97, "N": 19.24, "O": 40.89, "Si": 29.9}, "method": "One cell of this glass, which learned potentials quenched from the melt and DFT then relaxed. One cell's values scatter about the glass's. Springs kept the hot anions from pairing. So fast a quench leaves more disorder than a real glass has, and the composition may really crystallise or unmix. VASP then calculated the cells in r²SCAN+rVV10 at one k-point, without spin. A cell counts as relaxed if no force is over 0.15 eV/Å. A learned potential proposes how the ions follow a strain or a field, and directions in which it slides are pinned. That can leave one cell's modulus a fifth too high. The moduli are Voigt's averages, an upper bound. Neighbours are counted within 1.32 times the cation's usual distance to its three nearest anions, and their means are over the cations. The mean bond length averages each kind of bond's median. The formation energy is from the elements' crystals and molecules, whose runs had their own cutoff and k-meshes, with no correction. The electrons' responses are plain r²SCAN's. The spectrum is of independent electrons on a finer mesh, with the empty bands raised by HSE06's shift. Tauc's line is fitted where α is 30,000 to 200,000 per cm, and no gap is given where it ends well below the cells' lowest transitions. The index is at 633 nm, from ε∞ in a finite field, with that spectrum's dispersion.", "check_against_measurements": {"summary": "Against measurements on dense films and bulk glasses of oxides and oxynitrides, this method's mean error, and its root-mean-square error in a change, were: density 1% low and 5% (45 cases); Young's modulus 18% low and 21% (29 cases); index 1% high and 3% (34 cases); dielectric constant κ 3% low and 37% (76 cases); Tauc gap 13% low and 23% (31 cases, and 1 with no value). Over amorphous materials of all sorts, they were 1% high and 2% for 50 bond lengths, and 1% high and 13% for 53 coordination numbers. No formation energy or thermal conductivity was compared.", "properties": {"density": {"bar": "met", "least_change_taken_as_resolved": "12%"}, "Young's modulus": {"bar": "missed, with an error in a change of 21% (23% among films), against a bar of 11% and 64% for predicting no change", "least_change_taken_as_resolved": "26%"}, "refractive index": {"bar": "missed, with an error in a change of 4.1% among films, against a bar of 3.5% and 19% for predicting no change", "least_change_taken_as_resolved": "7%"}, "dielectric constant κ": {"bar": "missed, with an error in a change of 37% (45% among films), against a bar of 15% and 90% for predicting no change", "least_change_taken_as_resolved": "45%"}, "Tauc gap": {"bar": "missed, with an error in a change of 23%, against a bar of 9% and 39% for predicting no change", "least_change_taken_as_resolved": "26%"}, "mean bond length": {"bar": "missed, with an error in a change of 2.7% among films, against a bar of 2% and 22% for predicting no change", "least_change_taken_as_resolved": "4%"}, "mean coordination number": {"bar": "missed, with an error in a change of 13% (15% among films), against a bar of 10% and 69% for predicting no change", "least_change_taken_as_resolved": "17%"}}}, "atoms_in_the_cell": {"Ca": 10, "N": 20, "O": 42, "Si": 31}, "density_g_per_cm3": 2.764, "youngs_modulus_gpa": 106.614, "mean_coordination": 4.537, "mean_bond_length_angstrom": 1.951, "formation_energy_ev_per_atom": -2.386, "static_dielectric_constant": 8.084, "refractive_index": 1.735, "tauc_gap_ev": 5.208, "bulk_modulus_gpa": 76.536, "shear_modulus_gpa": 42.046, "electronic_dielectric_constant": 2.945, "hse06_gap_between_levels_at_gamma_ev": 4.33, "failures": [], "structure_from_the_learned_potential": {"cubic_cell_side_angstrom": 11.045, "positions_angstrom": {"Ca": [[6.362, 2.984, 8.796], [0.409, 3.408, 6.498], [6.489, 7.82, 4.974], [2.171, 8.977, 9.83], [8.266, 8.726, 1.729], [7.543, 3.901, 1.97], [1.474, 5.785, 9.039], [1.448, 0.688, 3.914], [0.415, 4.251, 2.943], [9.377, 1.518, 4.964]], "N": [[10.662, 7.852, 6.256], [1.751, 5.036, 0.454], [2.29, 0.538, 6.048], [8.447, 8.26, 10.499], [1.913, 10.717, 1.528], [6.511, 3.662, 6.076], [8.196, 9.312, 5.849], [4.348, 4.216, 9.526], [10.776, 10.442, 5.326], [0.014, 9.4, 11.01], [3.924, 1.744, 8.242], [9.681, 9.714, 8.352], [10.124, 0.089, 2.087], [6.086, 6.521, 9.538], [2.52, 4.068, 7.381], [4.004, 4.702, 5.074], [1.413, 8.034, 4.143], [0.064, 7.644, 9.111], [4.606, 6.099, 0.726], [5.899, 0.913, 10.151]], "O": [[9.243, 3.552, 5.863], [10.937, 5.814, 4.693], [7.483, 10.938, 1.285], [6.178, 8.167, 2.54], [7.234, 6.537, 0.959], [10.668, 4.736, 8.247], [8.048, 5.146, 7.602], [9.309, 5.306, 2.794], [6.839, 9.967, 8.236], [8.693, 3.227, 9.202], [2.006, 6.334, 6.255], [3.421, 1.472, 2.452], [4.194, 10.192, 9.086], [3.359, 7.262, 9.169], [4.094, 7.365, 4.33], [4.555, 5.951, 7.227], [3.15, 8.324, 1.925], [3.911, 3.658, 1.408], [8.248, 1.824, 3.105], [1.849, 3.017, 9.62], [4.879, 10.816, 6.667], [1.217, 9.602, 7.618], [8.763, 5.698, 9.995], [5.656, 5.751, 3.11], [5.165, 8.275, 7.474], [0.376, 2.568, 4.315], [0.136, 0.972, 7.499], [1.373, 2.361, 1.116], [9.369, 7.906, 3.922], [4.36, 2.066, 5.561], [8.124, 5.88, 5.106], [3.189, 1.003, 10.718], [6.554, 4.184, 10.974], [5.432, 3.163, 3.558], [10.64, 3.52, 10.885], [9.983, 1.06, 9.809], [4.784, 10.446, 1.201], [2.929, 5.581, 2.794], [5.848, 1.804, 1.586], [8.656, 2.147, 0.672], [3.466, 9.922, 3.648], [8.572, 0.651, 7.405]], "Si": [[5.269, 9.825, 7.87], [0.915, 10.845, 6.523], [3.484, 9.917, 2.003], [0.227, 10.397, 1.201], [9.914, 0.429, 8.333], [4.17, 5.789, 3.838], [4.65, 2.565, 2.304], [3.227, 3.314, 8.697], [9.163, 4.798, 8.717], [5.176, 3.401, 5.183], [9.41, 6.203, 4.112], [8.173, 10.046, 7.342], [9.5, 2.496, 10.394], [8.69, 0.955, 1.854], [9.794, 9.011, 5.261], [7.614, 6.803, 10.356], [3.242, 5.172, 1.209], [6.023, 0.453, 0.693], [0.853, 7.054, 5.33], [4.356, 0.758, 9.579], [1.22, 3.549, 10.996], [4.785, 6.98, 8.466], [9.978, 8.61, 9.974], [5.821, 6.782, 1.78], [3.27, 5.254, 6.522], [3.762, 1.017, 6.625], [2.91, 8.316, 3.634], [2.498, 1.22, 1.091], [5.363, 5.144, 10.463], [7.952, 4.467, 6.104], [10.973, 8.557, 7.743]]}}, "structure_relaxed_by_dft": {"cubic_cell_side_angstrom": 11.013, "positions_angstrom": {"Ca": [[6.356, 2.954, 8.753], [0.42, 3.44, 6.432], [6.443, 7.84, 4.93], [2.149, 8.961, 9.792], [8.238, 8.678, 1.717], [7.499, 3.892, 1.967], [1.496, 5.75, 9.029], [1.407, 0.725, 3.874], [0.354, 4.261, 2.886], [9.321, 1.543, 4.975]], "N": [[10.613, 7.837, 6.224], [1.739, 5.007, 0.477], [2.272, 0.56, 6.0], [8.411, 8.243, 10.451], [1.939, 10.67, 1.521], [6.5, 3.643, 6.12], [8.156, 9.312, 5.825], [4.319, 4.18, 9.512], [10.729, 10.431, 5.296], [0.007, 9.388, 10.979], [3.913, 1.714, 8.21], [9.653, 9.696, 8.32], [10.129, 0.122, 2.108], [6.067, 6.486, 9.498], [2.509, 4.035, 7.358], [4.004, 4.659, 5.059], [1.391, 8.024, 4.11], [0.078, 7.622, 9.085], [4.594, 6.061, 0.724], [5.917, 0.9, 10.11]], "O": [[9.224, 3.588, 5.836], [10.872, 5.809, 4.65], [7.482, 10.89, 1.31], [6.145, 8.157, 2.532], [7.207, 6.519, 0.952], [10.666, 4.705, 8.238], [8.065, 5.187, 7.582], [9.232, 5.307, 2.763], [6.812, 9.926, 8.223], [8.677, 3.218, 9.169], [1.973, 6.28, 6.205], [3.432, 1.451, 2.484], [4.179, 10.146, 9.063], [3.347, 7.25, 9.14], [4.08, 7.338, 4.358], [4.525, 5.923, 7.201], [3.163, 8.273, 1.932], [3.893, 3.638, 1.443], [8.218, 1.833, 3.113], [1.825, 2.992, 9.591], [4.85, 10.757, 6.63], [1.209, 9.588, 7.585], [8.76, 5.681, 9.988], [5.648, 5.742, 3.107], [5.157, 8.232, 7.425], [0.353, 2.592, 4.279], [0.12, 0.991, 7.454], [1.373, 2.327, 1.122], [9.308, 7.902, 3.898], [4.381, 2.035, 5.527], [8.061, 5.886, 5.085], [3.224, 1.021, 10.702], [6.549, 4.149, 10.92], [5.477, 3.156, 3.556], [10.597, 3.51, 10.896], [9.978, 1.062, 9.791], [4.802, 10.4, 1.196], [2.918, 5.583, 2.804], [5.839, 1.792, 1.575], [8.608, 2.128, 0.674], [3.486, 9.881, 3.649], [8.522, 0.679, 7.406]], "Si": [[5.247, 9.778, 7.841], [0.905, 10.827, 6.482], [3.502, 9.871, 1.999], [0.242, 10.365, 1.212], [9.884, 0.439, 8.311], [4.166, 5.764, 3.843], [4.656, 2.547, 2.326], [3.211, 3.277, 8.669], [9.158, 4.792, 8.703], [5.189, 3.38, 5.182], [9.345, 6.203, 4.083], [8.14, 10.03, 7.326], [9.467, 2.489, 10.377], [8.677, 0.953, 1.87], [9.748, 9.006, 5.238], [7.592, 6.782, 10.32], [3.227, 5.155, 1.227], [6.033, 0.44, 0.686], [0.832, 7.038, 5.292], [4.367, 0.744, 9.551], [1.214, 3.523, 10.976], [4.773, 6.951, 8.433], [9.95, 8.581, 9.949], [5.793, 6.766, 1.768], [3.248, 5.218, 6.492], [3.748, 1.003, 6.587], [2.906, 8.284, 3.639], [2.524, 1.21, 1.106], [5.348, 5.111, 10.427], [7.925, 4.486, 6.098], [10.939, 8.528, 7.713]]}}, "run_times": ["melt and quench on the learned potential PET-MAD-S 1.6 (with VASP's single points, to correct its pressure), 6 runs (95 to 103 atoms): 7,524 to 8,215 s each on 4 vCPUs (AMD EPYC).", "r²SCAN+rVV10 relaxation in VASP, 6 runs (95 to 103 atoms): 365 to 679 s each on 16 vCPUs (AMD EPYC).", "r²SCAN response to a field in VASP, 4 runs (95 to 103 atoms): 1,269 to 2,662 s each on 16 vCPUs (AMD EPYC, Intel Xeon).", "r²SCAN+rVV10 force constants in VASP, 4 runs (95 to 103 atoms): 347 to 1,013 s each on 16 vCPUs (AMD EPYC, Intel Xeon).", "r²SCAN+rVV10 elastic constants in VASP, 6 runs (95 to 103 atoms): 556 to 1,451 s each on 16 vCPUs (AMD EPYC, Intel Xeon).", "HSE06 levels in VASP, 4 runs (95 to 103 atoms): 133 to 219 s each on 16 vCPUs (AMD EPYC, Intel Xeon).", "r²SCAN optical spectrum in VASP, 4 runs (95 to 103 atoms): 602 to 961 s each on 16 vCPUs (AMD EPYC)."]}